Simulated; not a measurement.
{"formula": "Sc2HfAuN", "space_group": "P4/mmm", "property": "plasma frequency and Fermi velocity", "method": {"name": "r²SCAN", "program": "The DFT code and BoltzTraP2 26.3.1", "known_error": "In our tests on 28 metals, its plasma frequencies missed the measured ones by 13% in the median and were mostly too high, most of all in the magnets Fe and FeSn, at 1.7 and 2.6 times the measured."}, "notes": ["BoltzTraP2 interpolated the bands from 567 irreducible k-points. The sums over the Fermi surface are at 300 K, without spin–orbit coupling. The plasma frequency is Drude's, unscreened. All electrons are taken to have one mean free path λ, which isn't calculated. Correlations that make electrons heavier are left out."], "values": {"plasma_frequency_eV": 2.42, "rms_fermi_velocity_1e5_m_per_s": 3.06, "resistivity_times_mean_free_path_1e-16_ohm_m2": 31.0, "lowest_plasma_frequency_eV": 2.36, "highest_plasma_frequency_eV": 2.55, "resistivity_times_mean_free_path_along_best_axis_1e-16_ohm_m2": 30.9, "resistivity_times_mean_free_path_along_worst_axis_1e-16_ohm_m2": 31.1}, "structure": {"cell": {"a": 4.358, "c": 4.405}, "sites": [["Sc", "2e", 0, 0.5, 0.5], ["Hf", "1a", 0, 0, 0], ["Au", "1c", 0.5, 0.5, 0], ["N", "1b", 0, 0, 0.5]], "relaxed_in": "r²SCAN", "starting_structure": "a calculated one from the Alexandria database"}, "ground_state": {"method": "r²SCAN", "program": "dft", "energy_above_hull_meV_per_atom": 35, "magnetic_order": "none"}, "notes_on_the_results": {"notes": ["The plasma frequency is 2.36 eV in the ab plane and 2.55 along c, with a root mean square of 2.42. On their own k-mesh, these sums have 0.40 states per eV and atom at the Fermi level.", "The resistivity times λ is 30.9 × 10⁻¹⁶ Ω m² in the ab plane and 31.1 along c, with a harmonic mean of 31.0."]}, "run_times": {"this_property": ["r²SCAN single point with band energies, 4 runs (5 atoms, 588 k-points): from 8 s (bands at 231 k-points) to 11 s (bands at 100 k-points) on 4 vCPUs (AMD EPYC), summing to 39 s.", "r²SCAN single point with band energies (5 atoms, 588 k-points, bands at 567 k-points): 8 s on 16 vCPUs (AMD EPYC).", "BoltzTraP2, band interpolation and Boltzmann transport, 3 runs (5 atoms, 4 bands): from 3 s (100 irreducible k-points) to 6 s (567 irreducible k-points) on 4 vCPUs (AMD EPYC), summing to 12 s.", "Together these used 5.5 vCPU-minutes."]}}